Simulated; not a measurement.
{"material": "amorphous Al₅₈B₂₃Si₁₉ oxide", "family": "silicate glasses and oxynitrides", "design": {"base": "Al", "second": "B", "second_percent": 23, "third": "Si", "third_percent": 19, "fourth": null, "fourth_percent": 0, "nitrogen": 0}, "nominal_atomic_percent": {"Al": 22.35, "B": 8.86, "O": 61.46, "Si": 7.32}, "method": "One cell of this glass, which learned potentials quenched from the melt and DFT then relaxed. One cell's values scatter about the glass's. Springs kept the hot anions from pairing. So fast a quench leaves more disorder than a real glass has, and the composition may really crystallise or unmix. VASP then calculated the cells in r²SCAN+rVV10 at one k-point, without spin. A cell counts as relaxed if no force is over 0.15 eV/Å. A learned potential proposes how the ions follow a strain or a field, and directions in which it slides are pinned. That can leave one cell's modulus a fifth too high. The moduli are Voigt's averages, an upper bound. Neighbours are counted within 1.32 times the cation's usual distance to its three nearest anions, and their means are over the cations. The mean bond length averages each kind of bond's median. The formation energy is from the elements' crystals and molecules, whose runs had their own cutoff and k-meshes, with no correction. The electrons' responses are plain r²SCAN's. The spectrum is of independent electrons on a finer mesh, with the empty bands raised by HSE06's shift. Tauc's line is fitted where α is 30,000 to 200,000 per cm, and no gap is given where it ends well below the cells' lowest transitions. The index is at 633 nm, from ε∞ in a finite field, with that spectrum's dispersion.", "check_against_measurements": {"summary": "Against measurements on dense films and bulk glasses of oxides and oxynitrides, this method's mean error, and its root-mean-square error in a change, were: density 1% low and 5% (45 cases); Young's modulus 18% low and 21% (29 cases); index 1% high and 3% (34 cases); dielectric constant κ 3% low and 37% (76 cases); Tauc gap 13% low and 23% (31 cases, and 1 with no value). Over amorphous materials of all sorts, they were 1% high and 2% for 50 bond lengths, and 1% high and 13% for 53 coordination numbers. No formation energy or thermal conductivity was compared.", "properties": {"density": {"bar": "met", "least_change_taken_as_resolved": "12%"}, "Young's modulus": {"bar": "missed, with an error in a change of 21% (23% among films), against a bar of 11% and 64% for predicting no change", "least_change_taken_as_resolved": "26%"}, "refractive index": {"bar": "missed, with an error in a change of 4.1% among films, against a bar of 3.5% and 19% for predicting no change", "least_change_taken_as_resolved": "7%"}, "dielectric constant κ": {"bar": "missed, with an error in a change of 37% (45% among films), against a bar of 15% and 90% for predicting no change", "least_change_taken_as_resolved": "45%"}, "Tauc gap": {"bar": "missed, with an error in a change of 23%, against a bar of 9% and 39% for predicting no change", "least_change_taken_as_resolved": "26%"}, "mean bond length": {"bar": "missed, with an error in a change of 2.7% among films, against a bar of 2% and 22% for predicting no change", "least_change_taken_as_resolved": "4%"}, "mean coordination number": {"bar": "missed, with an error in a change of 13% (15% among films), against a bar of 10% and 69% for predicting no change", "least_change_taken_as_resolved": "17%"}}}, "atoms_in_the_cell": {"Al": 23, "B": 9, "O": 64, "Si": 8}, "density_g_per_cm3": 2.476, "youngs_modulus_gpa": 76.459, "mean_coordination": 3.975, "mean_bond_length_angstrom": 1.694, "formation_energy_ev_per_atom": -2.973, "static_dielectric_constant": 6.39, "refractive_index": 1.546, "tauc_gap_ev": 6.24, "bulk_modulus_gpa": 62.536, "shear_modulus_gpa": 29.493, "electronic_dielectric_constant": 2.361, "hse06_gap_between_levels_at_gamma_ev": 5.285, "failures": [], "structure_from_the_learned_potential": {"cubic_cell_side_angstrom": 10.972, "positions_angstrom": {"Al": [[4.922, 7.713, 0.031], [6.506, 7.571, 4.916], [2.444, 0.132, 2.507], [6.538, 6.434, 2.458], [0.141, 0.905, 0.152], [6.374, 4.6, 6.535], [3.891, 6.241, 3.093], [10.953, 2.288, 8.756], [9.469, 4.971, 2.647], [4.125, 5.713, 7.849], [8.149, 2.313, 6.668], [10.74, 4.257, 10.733], [7.411, 8.884, 1.97], [10.758, 10.734, 2.695], [6.294, 10.475, 6.531], [2.25, 8.593, 7.737], [10.284, 7.369, 3.877], [1.981, 8.631, 4.327], [4.156, 10.756, 0.057], [7.718, 3.856, 0.952], [8.926, 6.227, 5.771], [1.438, 7.25, 10.468], [9.123, 0.054, 7.721]], "B": [[1.241, 3.245, 6.436], [8.762, 9.076, 5.881], [1.901, 0.04, 9.203], [4.258, 4.429, 1.085], [7.962, 10.069, 9.801], [5.786, 9.482, 9.041], [2.547, 4.89, 10.259], [3.98, 8.139, 6.26], [3.108, 8.49, 1.627]], "O": [[3.062, 5.004, 3.882], [10.388, 0.94, 3.84], [9.575, 1.746, 7.824], [9.172, 10.271, 9.276], [10.202, 6.623, 2.154], [7.1, 9.152, 9.204], [2.817, 0.372, 10.156], [7.585, 5.044, 2.305], [9.683, 0.365, 1.105], [5.127, 0.892, 0.924], [3.381, 9.83, 1.519], [9.536, 5.735, 4.265], [4.935, 3.445, 1.682], [9.573, 9.954, 6.446], [3.048, 7.866, 2.861], [10.1, 4.128, 9.084], [3.356, 1.526, 2.678], [2.126, 4.31, 6.254], [6.003, 7.87, 1.384], [3.832, 7.456, 7.474], [7.489, 10.569, 2.303], [5.284, 0.473, 5.541], [0.215, 2.58, 10.599], [3.011, 5.247, 9.076], [9.791, 5.896, 7.193], [8.931, 2.635, 5.188], [7.351, 9.117, 5.824], [7.466, 7.769, 3.365], [10.234, 9.0, 2.739], [0.59, 0.53, 9.406], [3.951, 2.768, 5.095], [8.61, 8.338, 0.8], [5.482, 6.671, 9.805], [0.347, 8.213, 0.391], [6.386, 2.907, 5.916], [10.272, 3.472, 3.065], [2.735, 8.716, 5.955], [6.605, 4.389, 10.702], [3.095, 7.735, 0.436], [5.021, 8.31, 5.499], [3.244, 4.173, 0.207], [9.282, 7.927, 5.317], [7.986, 3.983, 7.412], [7.149, 6.128, 5.876], [4.923, 9.356, 10.196], [0.57, 2.771, 5.359], [9.411, 4.492, 0.803], [7.421, 10.886, 10.751], [5.725, 4.93, 8.199], [0.894, 7.384, 4.473], [5.44, 6.46, 3.824], [5.827, 1.892, 3.44], [7.725, 2.156, 1.212], [1.059, 0.296, 1.486], [7.522, 0.64, 7.111], [1.582, 10.158, 3.66], [4.523, 5.078, 6.177], [4.542, 5.742, 1.488], [1.246, 5.397, 10.685], [8.035, 5.896, 9.149], [2.178, 10.236, 8.15], [1.466, 7.611, 8.842], [1.217, 2.759, 7.692], [5.303, 9.911, 7.889]], "Si": [[8.03, 0.595, 1.143], [6.523, 5.467, 9.546], [10.068, 8.046, 1.361], [3.378, 4.262, 5.261], [4.833, 1.89, 2.158], [10.279, 2.47, 4.338], [9.026, 4.979, 8.227], [5.364, 1.964, 4.996]]}}, "structure_relaxed_by_dft": {"cubic_cell_side_angstrom": 10.967, "positions_angstrom": {"Al": [[4.925, 7.718, 0.038], [6.503, 7.568, 4.917], [2.446, 0.139, 2.496], [6.496, 6.43, 2.453], [0.136, 0.912, 0.156], [6.365, 4.594, 6.53], [3.877, 6.245, 3.098], [10.936, 2.304, 8.763], [9.447, 4.973, 2.636], [4.098, 5.689, 7.819], [8.127, 2.298, 6.677], [10.732, 4.266, 10.739], [7.406, 8.881, 1.983], [10.766, 10.73, 2.698], [6.291, 10.447, 6.521], [2.259, 8.582, 7.733], [10.288, 7.355, 3.87], [1.98, 8.634, 4.325], [4.16, 10.757, 0.048], [7.698, 3.86, 0.952], [8.919, 6.214, 5.758], [1.45, 7.254, 10.471], [9.132, 0.053, 7.728]], "B": [[1.234, 3.256, 6.434], [8.779, 9.069, 5.882], [1.903, 0.05, 9.185], [4.279, 4.436, 1.098], [7.966, 10.045, 9.803], [5.783, 9.463, 9.035], [2.551, 4.888, 10.261], [3.992, 8.139, 6.255], [3.103, 8.495, 1.627]], "O": [[3.056, 4.982, 3.857], [10.396, 0.942, 3.841], [9.553, 1.75, 7.841], [9.178, 10.253, 9.276], [10.181, 6.626, 2.144], [7.099, 9.132, 9.201], [2.832, 0.378, 10.13], [7.561, 5.049, 2.306], [9.677, 0.369, 1.11], [5.136, 0.892, 0.92], [3.377, 9.834, 1.508], [9.526, 5.729, 4.251], [4.957, 3.446, 1.689], [9.591, 9.949, 6.451], [3.05, 7.874, 2.864], [10.085, 4.116, 9.092], [3.36, 1.533, 2.672], [2.135, 4.319, 6.255], [5.992, 7.89, 1.397], [3.833, 7.439, 7.464], [7.485, 10.568, 2.314], [5.282, 0.455, 5.53], [0.214, 2.591, 10.611], [3.014, 5.226, 9.071], [9.79, 5.847, 7.167], [8.92, 2.615, 5.2], [7.366, 9.107, 5.825], [7.46, 7.755, 3.366], [10.233, 9.0, 2.744], [0.592, 0.551, 9.403], [3.942, 2.752, 5.09], [8.604, 8.359, 0.796], [5.496, 6.681, 9.814], [0.367, 8.215, 0.411], [6.378, 2.897, 5.92], [10.24, 3.472, 3.064], [2.737, 8.706, 5.948], [6.594, 4.378, 10.683], [3.095, 7.727, 0.44], [5.042, 8.342, 5.511], [3.251, 4.198, 0.234], [9.295, 7.915, 5.317], [7.961, 3.962, 7.424], [7.144, 6.119, 5.873], [4.922, 9.351, 10.195], [0.568, 2.797, 5.344], [9.389, 4.501, 0.8], [7.421, 10.873, 10.748], [5.713, 4.945, 8.181], [0.909, 7.371, 4.45], [5.418, 6.479, 3.839], [5.836, 1.888, 3.442], [7.713, 2.159, 1.203], [1.061, 0.302, 1.48], [7.521, 0.62, 7.11], [1.584, 10.158, 3.651], [4.529, 5.07, 6.149], [4.582, 5.751, 1.508], [1.241, 5.401, 10.684], [8.03, 5.893, 9.133], [2.155, 10.229, 8.131], [1.471, 7.605, 8.839], [1.198, 2.765, 7.687], [5.299, 9.891, 7.88]], "Si": [[8.022, 0.595, 1.147], [6.513, 5.467, 9.533], [10.063, 8.056, 1.359], [3.378, 4.252, 5.245], [4.844, 1.89, 2.155], [10.266, 2.471, 4.339], [9.014, 4.959, 8.221], [5.36, 1.953, 4.996]]}}, "run_times": ["melt and quench on the learned potential PET-MAD-S 1.6 (with VASP's single points, to correct its pressure), 6 runs (96 to 104 atoms): 2,556 to 7,648 s each on 4 vCPUs (AMD EPYC, Intel Xeon).", "r²SCAN+rVV10 relaxation in VASP, 6 runs (96 to 104 atoms): 166 to 381 s each on 16 vCPUs (AMD EPYC, Intel Xeon).", "r²SCAN response to a field in VASP, 4 runs (101 to 104 atoms): 878 to 1,190 s each on 16 vCPUs (AMD EPYC).", "r²SCAN+rVV10 force constants in VASP, 4 runs (101 to 104 atoms): 358 to 610 s each on 16 vCPUs (AMD EPYC).", "r²SCAN+rVV10 elastic constants in VASP, 6 runs (96 to 104 atoms): 554 to 1,369 s each on 16 vCPUs (AMD EPYC, Intel Xeon).", "HSE06 levels in VASP, 4 runs (101 to 104 atoms): 95 to 158 s each on 16 vCPUs (AMD EPYC).", "r²SCAN optical spectrum in VASP, 4 runs (101 to 104 atoms): 267 to 649 s each on 16 vCPUs (AMD EPYC, Intel Xeon)."]}